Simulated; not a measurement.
{"formula": "Ru5Al4Ge", "space_group": "P4/mmm", "property": "orbital make-up of the electronic states", "method": {"name": "r²SCAN, with Löwdin's projections of the states", "program": "our DFT code", "known_error": "In our tests on 61 crystals, our DFT code and VASP agreed within 0.05 eV on a centre and 1 point on a share nine times in ten, but another choice of orbitals often changes a share by 10 to 60% of itself, and typically moves a centre by 0.1 eV, or by 0.3 for an early metal's d and 0.7 for a metal's p."}, "notes": ["Our DFT code projects the states on free atoms' orbitals, made orthogonal by Löwdin's method, and our own script averages over energy, so counts and shares are approximate.", "A shell's centre is the mean energy of the middle 80% of its filled states, over all its element's atoms, and its marks are the means around their 10% and 90% points. Its count includes its share of the bonds, so a formally empty shell has one too.", "Energies are from the Fermi level, and states are counted down to −12 eV, or −17 for Al 3p, Ge 4s and Ge 4p. A shell may have gaps between its marks, so its centre is a mean and needn't be a level. Weight in a distant band can pull a mark far out, and the centre too.", "Densities of states are of both spins, and are converged to about 5%, except beside narrow peaks and in dips. Those at the Fermi level are averaged over about 0.1 eV, so beside a steep edge they take in its tail.", "The rest of the states lies in shells that aren't named, such as most elements' outer s, or in no orbital, as between the atoms. Most metals' empty p shells aren't projected on, so their neighbours' counts and shares take in part of that weight."], "structure": {"cell": {"a": 2.987, "c": 14.906}, "sites": [["Ru", "1a", 0, 0, 0], ["Ru", "2g", 0, 0, 0.1999], ["Ru", "2g", 0, 0, 0.4029], ["Al", "2h", 0.5, 0.5, 0.0995], ["Al", "2h", 0.5, 0.5, 0.2974], ["Ge", "1d", 0.5, 0.5, 0.5]], "relaxed_in": "r²SCAN", "starting_structure": "a calculated one from the Alexandria database"}, "values": {"filled_shells": {"Ru 4d": {"electrons_per_atom": 7.6, "centre_eV": -2.21, "lower_mark_eV": -5.1, "upper_mark_eV": -0.5}, "Al 3p": {"electrons_per_atom": 2.0, "centre_eV": -3.75, "lower_mark_eV": -7.2, "upper_mark_eV": -1.0}, "Ge 4s": {"electrons_per_atom": 1.2, "centre_eV": -10.02, "lower_mark_eV": -11.9, "upper_mark_eV": -6.2}, "Ge 4p": {"electrons_per_atom": 2.5, "centre_eV": -4.64, "lower_mark_eV": -8.0, "upper_mark_eV": -1.6}}, "states_at_the_fermi_level_per_eV_per_atom": 0.68, "mean_states_per_eV_per_atom_in_ranges_from_the_fermi_level": {"−1.5 to 0 eV": 1.15, "−0.3 to 0 eV": 0.78, "0 to 0.3 eV": 0.55, "0 to 1.5 eV": 0.25}, "shares_at_the_fermi_level_percent": {"Ru 4d": 84, "Al 3p": 9, "Ge 4p": 2, "Ge 4s": 1, "the rest": 5}, "states_at_the_fermi_level_per_eV_per_atom_of_its_element": {"Ru 4d": 1.14, "Al 3p": 0.15, "Ge 4s": 0.08, "Ge 4p": 0.11}}, "ground_state": {"method": "r²SCAN", "program": "our DFT code", "energy_above_hull_meV_per_atom": 21, "magnetic_order": "none"}, "notes_on_the_results": {"notes": ["Within 1.5 eV of the Fermi level the density of states, per eV and atom and averaged over about 0.1 eV, is highest (1.61) at −1.05 eV. It stays above half of that from −1.58 to −0.18 eV, which reaches beyond those 1.5 eV. Within 1.5 eV of the Fermi level it is lowest (0.12) at +1.45 eV."]}, "run_times": {"this_property": ["Our DFT code, r²SCAN single point with density of states (10 atoms, 432 k-points, 2,420-point k-mesh for the density of states): 17 s on 16 vCPUs (AMD EPYC)."]}}